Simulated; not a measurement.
{"formula": "LaAuSi3", "space_group": "P2/m", "property": "relaxed structure and formation energy", "method": {"name": "r²SCAN", "program": "our DFT code", "known_error": "On alloys and other crystals with few anions or none in our tests, it missed measured formation enthalpies by 0.05 eV per atom and volumes by 1.5% on average. Its competing phases and elements may have used any of our builds. Put on one zero, their energies agreed within 0.13 meV per atom in nine of ten, but about one magnetic run in fifty ended in another state."}, "notes": ["A learned potential took the relaxation's first steps, and DFT finished it. No distortion of lower symmetry was looked for, except any that an order of spins or orbitals brings, so the crystal may be unstable against one.", "The values with spin–orbit coupling rest on a further run, with no atom moved. All the others leave it out. In our tests on six compounds, our DFT code and VASP differed by 0.01 eV per atom on average in the coupling's effect on the formation energy.", "The hull is built from a list of measured and predicted phases of these elements, in the same method. Most of those were relaxed by a learned potential and then loosely by DFT, which in a few left the potential's cell as it was.", "In our tests the cohesive energies of 22 transition metals missed by 0.4 eV per atom on average, and a compound carries its elements' errors in proportion.", "The states at the Fermi level are averaged over about 0.1 eV.", "A label such as Si1 counts that element's sites, in the structure's order.", "The formation energy is relative to double hcp La, fcc Au and diamond Si.", "Our list of phases has no other structure of this formula, so none was compared."], "structure": {"cell": {"a": 4.355, "b": 4.185, "c": 11.19, "beta": 99.61}, "sites": [["La", "2m", 0.1807, 0, 0.3401], ["Au", "2n", 0.3294, 0.5, 0.779], ["Si", "2m", 0.4358, 0, 0.0981], ["Si", "2n", 0.1004, 0.5, 0.1045], ["Si", "2n", 0.2746, 0.5, 0.5519]], "relaxed_in": "r²SCAN", "before_relaxation": {"source": "a calculated one from the Alexandria database", "space_group": "P2/m", "cell": {"a": 4.372, "b": 4.165, "c": 11.261, "beta": 99.32}, "sites": [["La", "2m", 0.1867, 0, 0.3415], ["Au", "2n", 0.3271, 0.5, 0.7776], ["Si", "2m", 0.4324, 0, 0.0973], ["Si", "2n", 0.0997, 0.5, 0.1044], ["Si", "2n", 0.2738, 0.5, 0.552]]}}, "values": {"formation_energy_eV_per_atom": -0.498, "energy_above_hull_meV_per_atom": 96, "cohesive_energy_eV_per_atom": 4.77, "band_gap_eV": 0.0, "states_at_fermi_level_per_eV_per_atom": 0.22, "unenhanced_sommerfeld_coefficient_mJ_per_K2_per_mol_of_atoms": 0.52, "density_g_per_cm3": 6.94, "volume_Å3_per_atom": 20.11, "magnetic_order": "none", "formation_energy_with_spin_orbit_eV_per_atom": -0.515, "band_gap_with_spin_orbit_eV": 0.0, "states_at_fermi_level_with_spin_orbit_per_eV_per_atom": 0.23, "dimensions_of_bonding": 3, "is_polar": false, "nearest_neighbours_Å": {"Si–Si": 2.35, "Au–Si": 2.45, "La–Si": 3.09}, "neighbours": {"La": "9 Si at 3.09 to 3.34 Å and 4 Au (2 at 3.18 and 2 at 3.41 Å) [1 more Si at 3.86 Å]", "Au": "5 Si at 2.45 to 2.62 Å and 4 La (2 at 3.18 and 2 at 3.41 Å)", "Si1": "3 Si (1 at 2.35 and 2 at 2.56 Å), 2 Au at 2.62 Å and 1 La at 3.09 Å", "Si2": "3 Si (1 at 2.36 and 2 at 2.56 Å), 2 Au at 2.45 and 2.60 Å and 2 La at 3.34 Å", "Si3": "2 Si at 2.44 and 2.48 Å, 1 Au at 2.51 Å and 6 La (2 at 3.14, 2 at 3.24 and 2 at 3.25 Å)"}, "lowest_mixture_of_other_formulas": [{"formula": "La2AuSi3", "space_group": "Fmmm", "share_of_atoms": 0.4, "formation_energy_eV_per_atom": -0.906, "structure_is_from": "Alexandria"}, {"formula": "LaAu2Si2", "space_group": "I4/mmm", "share_of_atoms": 0.333, "formation_energy_eV_per_atom": -0.693, "structure_is_from": "the Materials Project"}, {"formula": "Si", "share_of_atoms": 0.267}], "energy_above_that_mixture_meV_per_atom": 96}, "notes_on_the_results": {"notes": ["No lower state came from starting with parallel spins.", "Its electrons could fill whole bands, but these overlap the next by at least 0.72 eV."]}, "run_times": {"relaxation_and_ground_state": ["The learned potential PET-MAD, first guess at the structure, which DFT may not use (10 atoms): 12 s on 4 vCPUs (AMD EPYC).", "Our DFT code, r²SCAN single point, 2 runs (10 atoms): 9 s (50 k-points, spin-polarised) and 10 s (168 k-points, light settings) on 4 vCPUs (Intel Xeon).", "Our DFT code, r²SCAN single point, 3 runs (10 atoms): from 7 s (168 k-points, spin-polarised, light settings) to 11 s (480 k-points) on 16 vCPUs (Intel Xeon), summing to 28 s.", "Our DFT code, r²SCAN relaxation (10 atoms, 210 k-points, 7 steps): 10 s on 16 vCPUs (Intel Xeon).", "Our DFT code, r²SCAN single point with band energies (10 atoms, 240 k-points, bands at 333 k-points): 17 s on 16 vCPUs (Intel Xeon).", "Our DFT code, r²SCAN single point with density of states (10 atoms, 96 k-points, 768-point k-mesh for the density of states): 11 s on 16 vCPUs (Intel Xeon).", "Our DFT code, r²SCAN+SOC single point with density of states (10 atoms, 96 k-points, 768-point k-mesh for the density of states): 29 s on 16 vCPUs (Intel Xeon).", "Together these used 27 vCPU-minutes."]}}